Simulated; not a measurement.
{"formula": "Ta2WTe4Se2", "space_group": "P3m1", "property": "band gap", "method": {"name": "HSE06, without phonons or spin–orbit coupling", "program": "dft", "known_error": "In our tests HSE06 left no gap in two magnets that are measured to have one of about 1 eV or more."}, "notes": ["The calculation keeps the crystal's symmetry, so it could miss a gap that needs orbitals or charges to order, or atoms to pair.", "Spin–orbit coupling, which is left out, can open a gap in a partly filled 4d or 5d shell.", "An atomic sphere holds only a third to three quarters of a 4d or 5d ion's spin.", "The remaining notes are on the crystal's structure and ground state.", "The magnetic orders were compared without spin–orbit coupling, which is strong on Ta, and can change which is lowest.", "r²SCAN+rVV10 can give a metal moments that are too large, or that the real one lacks, and can choose the wrong order."], "caution": "The crystal's structure or ground state is in some doubt; see the notes after the results.", "values": {"band_gap_eV": 0.0, "sizes_of_the_largest_moments_within_atomic_spheres_μB": {"Ta": 0.41}}, "structure": {"cell": {"a": 3.54, "c": 21.415}, "sites": [["Ta", "1a", 0, 0, 0], ["Ta", "1b", "1/3", "2/3", 0.3352], ["W", "1a", 0, 0, 0.6524], ["Te", "1a", 0, 0, 0.2478], ["Te", "1a", 0, 0, 0.4229], ["Te", "1b", "1/3", "2/3", 0.0874], ["Te", "1b", "1/3", "2/3", 0.9123], ["Se", "1b", "1/3", "2/3", 0.5782], ["Se", "1b", "1/3", "2/3", 0.7266]], "relaxed_in": "r²SCAN+rVV10", "starting_structure": "a calculated one from the Alexandria database"}, "ground_state": {"method": "r²SCAN+rVV10", "program": "dft", "energy_above_hull_meV_per_atom": 105, "band_gap_eV": 0.0, "band_gap_with_spin_orbit_eV": 0.0, "magnetic_order": "ferrimagnetic", "kind_of_order_is_decided_in_this_method": false}, "notes_on_the_results": {"notes": ["The valence and conduction bands overlap, by at least 0.58 eV.", "Neither spin has a gap at the Fermi level in HSE06.", "The remaining notes are on the crystal's structure and ground state.", "The magnetic order is undecided, since the lowest states are too close to rank with confidence. Its opposed Ta moments are equal, as in an antiferromagnet, and it counts as ferrimagnetic only because no symmetry relates their sites.", "Spin–orbit coupling takes the ground state's density of states at the Fermi level from 0.28 to 0.53 per eV per atom. So large a change may come from a sharp peak, and is then unreliable.", "Spin–orbit coupling takes the ground state's largest spin moment from 0.39 to 0.24 μB."]}, "run_times": {"this_property": ["HSE06 single point with band energies (9 atoms, 144 k-points, bands at 6 k-points, spin-polarised): 2.4 min on 16 vCPUs (AMD EPYC).", "HSE06 single point with band energies (9 atoms, 144 k-points, bands at 6 k-points, spin-polarised): 3.1 min on 32 vCPUs (Intel Xeon).", "PBEsol+U single point, 6 runs (9 atoms, 16 k-points, spin-polarised): 11 to 18 s each on 4 vCPUs (Intel Xeon), summing to 89 s.", "PBEsol+U search for the lowest filling of the orbitals (9 atoms, 16 k-points, spin-polarised, light settings): 96 s on 4 vCPUs (Intel Xeon).", "Together these used 2.5 vCPU-hours."]}}